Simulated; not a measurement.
{"formula": "Cs2Cu3InF12", "space_group": "C2/m", "property": "altermagnetism and spin splitting", "method": {"name": "r²SCAN", "program": "dft", "known_error": "Its classing of a given order agreed with a second analysis for all 137 antiferromagnets in our tests, so it is as sure as the calculated order and structure."}, "notes": ["These values belong to the calculated collinear order, which may well not be the real one, and another order would have others.", "In the calculated order, spins are opposed in all of the Cu1–Cu2 pairs at 3.60 Å and in none of the Cu2–Cu2 pairs at 3.68 Å. An element's sites are numbered as they come in the structure. The real crystal's pattern can be another.", "The remaining notes are on the crystal's structure and ground state.", "Without a U, r²SCAN can turn an insulating oxide or halide with moments into a metal.", "r²SCAN can give a metal moments that are too large, or that the real one lacks, and can choose the wrong order."], "caution": "The crystal's structure or ground state is in some doubt; see the notes after the results.", "structure": {"cell": {"a": 12.376, "b": 7.368, "c": 7.582, "beta": 124.62}, "sites": [["Cs", "4i", 0.3902, 0, 0.6593], ["Cu", "2a", 0, 0, 0], ["Cu", "4e", 0.25, 0.25, 0], ["In", "2c", 0, 0, 0.5], ["F", "4i", 0.0939, 0, 0.3501], ["F", "4i", 0.3095, 0, 0.0299], ["F", "8j", 0.119, 0.1881, 0.0458], ["F", "8j", 0.1251, 0.2144, 0.6907]], "relaxed_in": "r²SCAN", "starting_structure": "a calculated one from the Alexandria database"}, "values": {"is_altermagnet": false, "largest_spin_moment_within_a_sphere_μB": 1.01}, "ground_state": {"method": "r²SCAN", "program": "dft", "energy_above_hull_meV_per_atom": 0, "magnetic_order": "antiferromagnetic"}, "notes_on_the_results": {"notes": ["It isn't an altermagnet, since a translation takes one spin's atoms to the other's, which makes the two spins' bands the same at every k-point. None of the orders that were searched is one.", "The remaining notes are on the crystal's structure and ground state.", "The crystal's relaxation began in space group R-3m with 18 atoms in the primitive cell, and didn't keep that symmetry.", "Against the structure on which the magnetic orders were first compared, the lowest one's relaxation strains the crystal by up to 2.4% and shifts atoms by up to 0.19 Å."]}}